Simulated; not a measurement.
{"formula": "V5Si3N", "space_group": "P6_3/mcm", "property": "relaxed structure and formation energy", "method": {"name": "r²SCAN", "program": "dft", "known_error": "On alloys and other crystals with few anions or none in our tests, it missed measured formation enthalpies by 0.05 eV per atom and volumes by 1.5% on average. Its competing phases and elements may have used any of our builds. Put on one zero, their energies agreed within 0.13 meV per atom in nine of ten, but about one magnetic run in fifty ended in another state."}, "notes": ["A learned potential took the relaxation's first steps, and DFT finished it. No distortion of lower symmetry was looked for, except any that an order of spins or orbitals brings, so the crystal may be unstable against one.", "The hull is built from a list of measured and predicted phases of these elements, in the same method. Most of those were relaxed by a learned potential and then loosely by DFT, which in a few left the potential's cell as it was.", "In our tests the cohesive energies of 22 transition metals missed by 0.4 eV per atom on average, and a compound carries its elements' errors in proportion.", "The states at the Fermi level are averaged over about 0.1 eV.", "A label such as V1 counts that element's sites, in the structure's order.", "The formation energy is relative to bcc V, diamond Si and N₂ molecules.", "Our list of phases has no other structure of this formula, so none was compared.", "The relaxed crystal is itself among the listed phases, one from the Materials Project."], "structure": {"cell": {"a": 7.052, "c": 4.929}, "sites": [["V", "4d", "1/3", "2/3", 0], ["V", "6g", 0.2279, 0, 0.25], ["Si", "6g", 0.5902, 0, 0.25], ["N", "2b", 0, 0, 0]], "relaxed_in": "r²SCAN", "before_relaxation": {"source": "a calculated one from the Materials Project", "space_group": "P6_3/mcm", "cell": {"a": 7.056, "c": 4.938}, "sites": [["V", "4d", "1/3", "2/3", 0], ["V", "6g", 0.2285, 0, 0.25], ["Si", "6g", 0.5904, 0, 0.25], ["N", "2b", 0, 0, 0]]}}, "values": {"formation_energy_eV_per_atom": -0.782, "energy_above_hull_meV_per_atom": 33, "cohesive_energy_eV_per_atom": 5.46, "band_gap_eV": 0.0, "states_at_fermi_level_per_eV_per_atom": 0.65, "unenhanced_sommerfeld_coefficient_mJ_per_K2_per_mol_of_atoms": 1.52, "density_g_per_cm3": 5.52, "volume_Å3_per_atom": 11.79, "magnetic_order": "none", "dimensions_of_bonding": 3, "is_polar": false, "nearest_neighbours_Å": {"V–N": 2.03, "V–Si": 2.46}, "neighbours": {"V1": "6 Si at 2.46 Å and 8 V (2 at 2.46 and 6 at 3.06 Å)", "V2": "2 N at 2.03 Å (75° apart), 5 Si (2 at 2.51, 1 at 2.56 and 2 at 2.78 Å) and 10 V (2 at 2.78, 4 at 2.94 and 4 at 3.06 Å)", "Si": "9 V at 2.46 to 2.78 Å and 2 Si at 2.77 Å", "N": "6 V at 2.03 Å [NV₆ octahedron, angles 87 to 93°]"}, "lowest_mixture_of_other_formulas": [{"formula": "V10Si6N", "space_group": "P-31m", "share_of_atoms": 0.889, "formation_energy_eV_per_atom": -0.751, "structure_is_by_analogy": true}, {"formula": "VN", "space_group": "P-6m2", "share_of_atoms": 0.065, "formation_energy_eV_per_atom": -1.355, "structure_is_from": "the Materials Project"}, {"formula": "Si3N4", "space_group": "P6_3/m", "share_of_atoms": 0.046, "formation_energy_eV_per_atom": -1.283, "structure_is_from": "the Materials Project"}], "energy_above_that_mixture_meV_per_atom": 33}, "notes_on_the_results": {"notes": ["No lower state came from starting with parallel or opposed spins."]}, "run_times": {"relaxation_and_ground_state": ["The learned potential PET-OMat, first guess at the structure, which DFT may not use (18 atoms): 9 s on 4 vCPUs (Intel Xeon).", "r²SCAN single point, 7 runs (18 atoms): from 11 s (175 k-points, light settings) to 23 s (175 k-points, spin-polarised, light settings) on 4 vCPUs (AMD EPYC), summing to 2.1 min.", "r²SCAN single point, 5 runs (18 atoms, 175 k-points, spin-polarised, light settings): 8 to 30 s each on 16 vCPUs, summing to 88 s.", "r²SCAN relaxation (18 atoms, 216 k-points, 6 steps): 11 s on 16 vCPUs (AMD EPYC).", "r²SCAN single point with band energies (18 atoms, 288 k-points, bands at 116 k-points): 13 s on 16 vCPUs (AMD EPYC).", "Together these used 39 vCPU-minutes."]}}